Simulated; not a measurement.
{"reaction": "Sb(NEtMe)3 → Sb(NEtMe)2 + NEtMe", "what": "Loss of NEtMe from tris(ethylmethylamido)antimony as a radical, in the gas", "ligands": {"NEtMe": "ethylmethylamido"}, "about": "Each species is calculated as one uncharged molecule in vacuum, in its lowest form found, whatever its form in a real solid, liquid or vapour. Molecules are chosen to fill series, and some have never been made.", "series": ["Loss of NEtMe from M(NEtMe)3 as a radical, in the gas", "Loss of X from SbX3 as a radical, in the gas", "Loss of NEtMe from Sb(NEtMe)Z2 as a radical, in the gas"], "method": {"program": "The DFT code, in Gaussian basis sets, with all electrons and scalar relativity (X2C).", "structures": "Shapes, conformers and spins were searched with the learned potential OrbMol-v2. The lowest few of each spin were then relaxed in PBE0-D3(BJ), which also gave the harmonic vibrations. That used x2c-TZVPPall on C and H, and the energies' basis on other atoms.", "energies": "Single points on those structures, each with a search for lower electronic states, in x2c-TZVPPall (quadruple zeta from K on) with added diffuse functions, and with no counterpoise correction. Open shells are unrestricted, and so is a singlet where that lowers it. Each species has the spin that is lowest in ωB97M-V, which is the main method. ωB97M(2) is a double hybrid.", "CCSD(T)": "On restricted Hartree–Fock orbitals, in x2c-TZVPPall, plus MP2's change on going to x2c-QZVPPall with added diffuse functions. Hf to Hg instead have cc-pwCVTZ-PP and cc-pwCVQZ-PP, with core potentials. The valence is correlated, with any shells just under it, and the rest is frozen. It isn't extrapolated to a complete basis.", "thermal_terms": "An ideal gas at 1 bar, of rigid rotors with PBE0-D3(BJ)'s unscaled harmonic vibrations. The entropy of modes under about 100 cm⁻¹ is damped by Grimme's formula. Only one conformer counts, so entropies and free energies of floppy molecules are rough. All the methods share these terms, and the spin–orbit shift.", "charges_and_bond_orders": "Intrinsic charges and spin populations come from the DFT code's own form of intrinsic atomic orbitals, and bond orders are Wiberg–Mayer indices in similar orbitals.", "spin_orbit_coupling": "Its shift is that of self-consistent two-component PBE0, in a triple-zeta basis with spin–orbit core potentials on heavy atoms. A light degenerate radical has its first-order lowering instead, and a free F, Cl or Br atom has its hydride's shift plus that lowering (an atom's from the DFT code's built-in PBE atom)."}, "check_against_measurements": "This reaction counts as unchecked, as the check had too few cases like it. On 36 measured main-group bond enthalpies (nearly all to H, halogens or alkyls, and none of them to Ga or In), ωB97M-V is off by a mean of 10 kJ/mol (3.1%), and passes the marks that were set beforehand.", "check_of_the_search": "Of 139 random reactions that were searched again, with 2.5 times the effort and other random starts, 0 of 263 species and 2 of 32 saddles came out over 4 kJ/mol lower. The largest fall in a barrier was 41 kJ/mol (13%). The reaction enthalpies moved by a mean of 0.1 kJ/mol (0.04%). That leaves out 1 whose repeat hadn't ended.", "products_less_reactants": {"enthalpy_at_298_K_kJ_per_mol": {"ωB97M-V": 230.3, "PBE0-D3(BJ)": 218.0, "r²SCAN-D4": 203.9, "ωB97M(2)": 239.1, "CCSD(T)": 237.6}, "agreement": "The 5 values agree on its sign. They span 35 kJ/mol, or 15% of ωB97M-V's.", "its_parts_kJ_per_mol": {"ωB97M-V electronic energy": 243.1, "spin–orbit shift": -1.0, "PBE0-D3(BJ) zero-point energy": -14.3, "heating to 298 K": 2.4}, "PBE0-D3(BJ)_entropy_at_298_K_J_per_mol_K": 220, "ωB97M-V_Gibbs_energy_at_1_bar_kJ_per_mol": {"298 K": 165, "500 K": 120, "700 K": 77}, "D3(BJ)_dispersion's_part_of_PBE0's_value_kJ_per_mol": 27.8}, "the_broken_bond_in_PBE0-D3(BJ)": {"ligand": "NEtMe", "distances_Å": {"Sb–N": 2.042}, "bond_order": 0.79, "relaxed_force_constant_N_per_m": 249, "ligand's_intrinsic_charge_e": -0.37, "ligand's_Bader_charge_e": -0.53, "electronic_energy_to_part_the_unrelaxed_fragments_kJ_per_mol": 256, "their_relaxation_afterwards_kJ_per_mol": {"the rest": -18, "the ligand": -8}}, "ceilings_on_the_rate": {"method": "A rough ceiling, as no path was searched: the equilibrium constant, times the rate at which the two products would rejoin if every collision of hard spheres 5 Å across did so, and at most kT/h. A barrier to rejoining, a change of spin or the need to line up makes the real rate lower, perhaps by powers of ten. It's the forward rate alone, in the high-pressure limit, so a small molecule at a reactor's pressure can be far slower, and a surface far faster. The rates aren't checked against measurements, and an error of 10 kJ/mol changes one 8-fold at 300 °C. The methods share their entropies, whose error can be tenfold too, and isn't in the spread.", "200 °C": {"log10_of_the_rate_per_s": {"ωB97M-V": -4.2, "PBE0-D3(BJ)": -2.8, "r²SCAN-D4": -1.3, "ωB97M(2)": -5.2, "CCSD(T)": -5.0}, "spread_across_methods_in_powers_of_ten": 3.9, "in_ωB97M-V": {"set_by": "the products' parting", "ΔH_kJ_per_mol": 229, "log10_of_the_prefactor_of_exp(−ΔH/RT)_per_s": 21.1}}, "300 °C": {"log10_of_the_rate_per_s": {"ωB97M-V": 0.2, "PBE0-D3(BJ)": 1.3, "r²SCAN-D4": 2.6, "ωB97M(2)": -0.6, "CCSD(T)": -0.5}, "spread_across_methods_in_powers_of_ten": 3.2, "in_ωB97M-V": {"set_by": "the products' parting", "ΔH_kJ_per_mol": 228, "log10_of_the_prefactor_of_exp(−ΔH/RT)_per_s": 20.9}}, "400 °C": {"log10_of_the_rate_per_s": {"ωB97M-V": 3.3, "PBE0-D3(BJ)": 4.2, "r²SCAN-D4": 5.3, "ωB97M(2)": 2.6, "CCSD(T)": 2.7}, "spread_across_methods_in_powers_of_ten": 2.7, "in_ωB97M-V": {"set_by": "the products' parting", "ΔH_kJ_per_mol": 227, "log10_of_the_prefactor_of_exp(−ΔH/RT)_per_s": 20.8}}}, "species": [{"species": "Sb(NEtMe)3", "name": "tris(ethylmethylamido)antimony", "formula": "C9H24N3Sb", "spin": "singlet", "starts_relaxed": {"by the learned potential": 68, "by DFT, until clearly higher": 2}, "in_PBE0-D3(BJ)": {"bonds_to_the_centre": [{"ligand": "NEtMe", "count": 2, "distances_Å": {"Sb–N": 2.021}, "bond_order": 0.84, "relaxed_force_constant_N_per_m": 264, "ligand's_intrinsic_charge_e": -0.36}, {"ligand": "NEtMe", "count": 1, "distances_Å": {"Sb–N": 2.042}, "bond_order": 0.79, "relaxed_force_constant_N_per_m": 249, "ligand's_intrinsic_charge_e": -0.37}], "angles_degrees": {"N–Sb–N": [91, 93, 107]}, "centre's_charge_e": {"intrinsic": 1.1, "Bader": 1.61}, "dipole_moment_D": 0.26, "highest_filled_level_eV": -5.73, "orbital_gap_eV": 5.43, "zero_point_energy_kJ_per_mol": 868.6, "entropy_at_298_K_J_per_mol_K": 590, "strongest_harmonic_infrared_bands_[cm⁻¹,km/mol]": [[896, 113], [1015, 236], [2939, 116], [2957, 132], [2978, 211]], "atoms_Å": "Sb 0.000 0.000 0.000; C -2.350 2.516 -1.592; C -2.017 1.064 -1.909; N -1.862 0.204 -0.759; C -3.071 -0.069 -0.028; H -2.455 3.099 -2.511; H -1.561 2.969 -0.988; H -3.287 2.602 -1.039; H -2.799 0.647 -2.560; H -1.090 1.033 -2.492; H -2.861 -0.765 0.784; H -3.816 -0.536 -0.687; H -3.535 0.825 0.408; C -1.911 2.292 2.656; C -0.979 1.089 2.692; N 0.058 1.097 1.690; C 1.037 2.145 1.816; H -2.387 2.380 1.678; H -1.377 3.223 2.855; H -2.693 2.193 3.411; H -1.561 0.172 2.568; H -0.515 1.025 3.689; H 1.527 2.108 2.799; H 1.817 2.029 1.059; H 0.620 3.154 1.696; C -0.469 -2.801 3.215; C 0.299 -2.102 2.105; N -0.553 -1.687 1.008; C -1.005 -2.787 0.185; H -1.253 -2.150 3.606; H 0.202 -3.064 4.036; H -0.937 -3.723 2.866; H 1.105 -2.768 1.753; H 0.781 -1.212 2.519; H -1.695 -3.434 0.737; H -0.179 -3.420 -0.175; H -1.546 -2.407 -0.683"}}, {"species": "Sb(NEtMe)2", "name": "bis(ethylmethylamido)antimony", "formula": "C6H16N2Sb", "spin": "doublet", "⟨S²⟩_in_ωB97M-V": 0.755, "starts_relaxed": {"by the learned potential": 36, "by DFT, until clearly higher": 3}, "in_PBE0-D3(BJ)": {"bonds_to_the_centre": [{"ligand": "NEtMe", "count": 2, "distances_Å": {"Sb–N": 2.024}, "bond_order": 0.92, "relaxed_force_constant_N_per_m": 256, "ligand's_intrinsic_charge_e": -0.32}], "angles_degrees": {"N–Sb–N": [93]}, "centre's_charge_e": {"intrinsic": 0.63, "Bader": 1.01}, "centre's_intrinsic_spin_population": 0.79, "dipole_moment_D": 0.59, "highest_filled_level_eV": -4.56, "orbital_gap_eV": 2.63, "zero_point_energy_kJ_per_mol": 576.7, "entropy_at_298_K_J_per_mol_K": 495, "strongest_harmonic_infrared_bands_[cm⁻¹,km/mol]": [[1017, 140], [2976, 323], [2988, 83], [3021, 70], [3120, 73]], "atoms_Å": "Sb 0.000 0.000 0.000; C 1.593 3.233 1.200; C 1.269 1.945 1.944; N 0.034 1.303 1.548; C -1.167 2.015 1.902; H 1.677 3.041 0.127; H 0.823 3.992 1.350; H 2.541 3.649 1.547; H 1.221 2.149 3.023; H 2.084 1.231 1.800; H -2.046 1.421 1.647; H -1.195 2.194 2.986; H -1.272 2.991 1.409; C 3.728 -1.619 0.035; C 2.253 -1.986 -0.041; N 1.413 -1.185 0.815; C 1.496 -1.473 2.221; H 4.318 -2.249 -0.634; H 4.120 -1.751 1.045; H 3.875 -0.576 -0.253; H 1.915 -1.867 -1.077; H 2.128 -3.051 0.203; H 0.769 -0.869 2.766; H 2.486 -1.245 2.636; H 1.288 -2.533 2.425"}}, {"species": "NEtMe", "name": "ethylmethylaminyl radical", "formula": "C3H8N", "smiles": "CC[N]C", "spin": "doublet", "⟨S²⟩_in_ωB97M-V": 0.754}], "run_times": ["search over shapes, conformers and spins, with the learned potential OrbMol-v2, 3 runs (12 to 37 atoms): 22 to 839 s each on 4 vCPUs (AMD EPYC, Intel Xeon).", "PBE0-D3(BJ) relaxations and vibrations, in the DFT code (37 atoms): 601 s on 16 vCPUs (AMD EPYC).", "single points in four functionals, with PBE0's charges and bond orders, in the DFT code (37 atoms): 245 s on 16 vCPUs (AMD EPYC).", "PBE0-D3(BJ) relaxations and vibrations, in the DFT code (25 atoms): 739 s on 8 vCPUs (AMD EPYC).", "single points in four functionals, with PBE0's charges and bond orders, in the DFT code (25 atoms): 168 s on 8 vCPUs (AMD EPYC).", "PBE0-D3(BJ) relaxations and vibrations, in the DFT code (12 atoms): 32 s on 4 vCPUs (AMD EPYC).", "single points in four functionals, with PBE0's charges and bond orders, in the DFT code (12 atoms): 47 s on 4 vCPUs (AMD EPYC).", "PBE0 single points without and with spin–orbit coupling, in the DFT code (37 atoms): 26 s on 16 vCPUs (AMD EPYC).", "CCSD(T) in a triple-zeta basis, and MP2 in a quadruple-zeta one, in the DFT code, 2 runs (25 to 37 atoms): 68 to 79 s each on one H200.", "PBE0 single points without and with spin–orbit coupling, in the DFT code (25 atoms): 97 s on 8 vCPUs (AMD EPYC).", "PBE0 single points without and with spin–orbit coupling, in the DFT code (12 atoms): 33 s on 4 vCPUs (AMD EPYC).", "CCSD(T) in a triple-zeta basis, and MP2 in a quadruple-zeta one, in the DFT code (12 atoms): 94 s on 8 vCPUs (AMD EPYC).", "PBE0-D3(BJ) single points of the two unrelaxed fragments, in the DFT code (25 atoms): 24 s on 8 vCPUs (AMD EPYC)."]}